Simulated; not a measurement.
{"formula": "Ca7Pt2Ag2", "space_group": "Imm2", "property": "electric field gradients and quadrupole couplings", "method": {"name": "r²SCAN", "program": "dft", "known_error": "These runs use's own PAW data, which differ from the ground state's."}, "notes": ["The gradients are for atoms at rest. Vzz is the tensor's principal value of largest size. A coupling is the size of eQVzz/h, for the isotope's tabulated quadrupole moment Q (Stone, IAEA, INDC(NDS)-0833, 2021). A site's number counts its element's sites in the structure's order.", "Spin–orbit coupling is left out, which can move the gradients at and beside Pt. In our tests it moved some heavy elements' by next to nothing, and Bi's in Bi₂Se₃ by over half.", "We haven't compared a gradient at Pt with measurement, so the known error doesn't cover it."], "caution": "Some of these results are doubtful; see the notes after them.", "values": {"sites": {"Ca1": {"Vzz_1e21_V_per_m2": 1.25, "asymmetry": 0.49, "isotope": "43Ca", "quadrupole_coupling_size_MHz": 1.23, "highest_NQR_line_MHz": 0.258}, "Ca2": {"Vzz_1e21_V_per_m2": 1.64, "asymmetry": 0.05, "isotope": "43Ca", "quadrupole_coupling_size_MHz": 1.62, "highest_NQR_line_MHz": 0.347}, "Ca3": {"Vzz_1e21_V_per_m2": -1.31, "asymmetry": 0.88, "isotope": "43Ca", "quadrupole_coupling_size_MHz": 1.29, "highest_NQR_line_MHz": 0.254}, "Ca4": {"Vzz_1e21_V_per_m2": 2.02, "asymmetry": 0.56, "isotope": "43Ca", "quadrupole_coupling_size_MHz": 1.99, "highest_NQR_line_MHz": 0.413}, "Pt": {"Vzz_1e21_V_per_m2": 9.69, "asymmetry": 0.77, "Vzz_axis": "along a"}, "Ag1": {"Vzz_1e21_V_per_m2": 1.09, "asymmetry": 0.27}, "Ag2": {"Vzz_1e21_V_per_m2": -1.71, "asymmetry": 0.37}}}, "structure": {"cell": {"a": 4.146, "b": 15.579, "c": 9.537}, "sites": [["Ca", "2a", 0, 0, 0], ["Ca", "4d", 0, 0.1217, 0.4108], ["Ca", "4d", 0, 0.3131, 0.6182], ["Ca", "4d", 0, 0.3565, 0.2479], ["Pt", "4d", 0, 0.2391, 0.9173], ["Ag", "2a", 0, 0, 0.6709], ["Ag", "2b", 0, 0.5, 0.7424]], "relaxed_in": "r²SCAN", "starting_structure": "a calculated one from the Alexandria database"}, "ground_state": {"method": "r²SCAN", "program": "dft", "energy_above_hull_meV_per_atom": 45, "magnetic_order": "none"}, "notes_on_the_results": {"notes": ["By Löwdin's projections in the DFT code, Pt's d orbitals hold 9.23 electrons, and dxy + dx²−y² − (dxz + dyz)/2 − dz² is 0.00, with z along the axis of Vzz. These counts move charge from anions to cations, so they compare only between sites with like neighbours, and to about 0.03 electron. A positive imbalance makes Vzz more positive, but uneven p orbitals, which aren't counted, often outweigh it.", "The gradient at Pt is what is left of large parts that cancel.", "At Ca1, Ca2, Ca3, Ca4, Ag1 and Ag2, a coarser mesh of k-points may change the gradient by up to a quarter, or by 0.04 × 10²¹ V/m² where it is small.", "Where the asymmetry is near 1, Vzz's sign and axis say little."]}, "run_times": {"this_property": ["r²SCAN single point with electric field gradients (11 atoms, 675 k-points): 2.6 min on 4 vCPUs (Intel Xeon).", "r²SCAN single point with electric field gradients on a coarser k-mesh as a check (11 atoms, 288 k-points): 2.5 min on 4 vCPUs (Intel Xeon).", "r²SCAN single point (11 atoms, 288 k-points): 74 s on 4 vCPUs (AMD EPYC).", "Together these used 25 vCPU-minutes."]}}